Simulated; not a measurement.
{"series": "Loss of CO from M(C2Me2)(CO)5 as a neutral molecule, in the gas", "what_changes": "the central atom, M", "about": "These values are gathered from the members' own records, and the series may have further members that aren't given here. A pair of members is compared in the methods that have both. The methods disagree on it if two put it in opposite orders, each by more than any stated margin, and it's otherwise too close to tell if one is within that margin. Signs are counted likewise. A percentage is null where the mean size is within the margin. Agreement between methods doesn't show that they're right.", "quantities": [{"quantity": "the reaction's enthalpy at 298 K, in kJ/mol", "methods_and_checks": ["Single points, in Gaussian bases, on PBE0-D3(BJ) structures, with shared vibrational and spin–orbit terms. CCSD(T) is in a triple-zeta basis, with MP2's correction to quadruple zeta. A member may never have been made. The check that follows covers only the members that are marked as within it. On 25 measured binding enthalpies of neutral ligands (mostly CO on transition metals, and amines and ethers on group 13), ωB97M-V is off by a mean of 13 kJ/mol (12%), and misses the marks that were set beforehand."], "members": [{"member": "Cr(C2Me2)(CO)5", "note": "It's within the check. The DFT code warned of Cr(C2Me2)(CO)5 in CCSD(T) (failed full ci check), so that method's value is less sure. ", "ωB97M-V": 58.2, "PBE0-D3(BJ)": 70.9, "r²SCAN-D4": 76.8, "ωB97M(2)": 75.4, "CCSD(T)": 64.1}, {"member": "Mo(C2Me2)(CO)5", "note": "It's within the check.", "ωB97M-V": 83.2, "PBE0-D3(BJ)": 95.8, "r²SCAN-D4": 105.5, "ωB97M(2)": 97.1, "CCSD(T)": 90.7}, {"member": "W(C2Me2)(CO)5", "note": "It's within the check.", "ωB97M-V": 63.5, "PBE0-D3(BJ)": 84.5, "r²SCAN-D4": 95.1, "ωB97M(2)": 81.1, "CCSD(T)": 76.7}], "agreement": {"margin": 4.0, "all methods": {"on_each_member's_sign": {"agree": 3, "disagree": 0}, "on_each_pair's_order": {"agree": 3, "disagree": 0}}, "PBE0-D3(BJ) against ωB97M-V": {"on_each_member's_sign": {"agree": 3, "disagree": 0}, "on_each_pair's_order": {"agree": 3, "disagree": 0}, "mean_difference": 15.4, "mean_absolute_difference_as_percent_of_the_mean_size": 22.6, "mean_absolute_difference_in_changes_between_members_as_percent_of_their_mean_size": 33.6}, "r²SCAN-D4 against ωB97M-V": {"on_each_member's_sign": {"agree": 3, "disagree": 0}, "on_each_pair's_order": {"agree": 3, "disagree": 0}, "mean_difference": 24.2, "mean_absolute_difference_as_percent_of_the_mean_size": 35.4, "mean_absolute_difference_in_changes_between_members_as_percent_of_their_mean_size": 52.0}, "ωB97M(2) against ωB97M-V": {"on_each_member's_sign": {"agree": 3, "disagree": 0}, "on_each_pair's_order": {"agree": 3, "disagree": 0}, "mean_difference": 16.2, "mean_absolute_difference_as_percent_of_the_mean_size": 23.8, "mean_absolute_difference_in_changes_between_members_as_percent_of_their_mean_size": 14.8}, "CCSD(T) against ωB97M-V": {"on_each_member's_sign": {"agree": 3, "disagree": 0}, "on_each_pair's_order": {"agree": 3, "disagree": 0}, "mean_difference": 8.87, "mean_absolute_difference_as_percent_of_the_mean_size": 13.0, "mean_absolute_difference_in_changes_between_members_as_percent_of_their_mean_size": 29.2}}}, {"quantity": "the length of the bond that breaks, in Å", "methods_and_checks": ["Relaxed in PBE0-D3(BJ), in the DFT code. On 33 measured gas-phase bond lengths, PBE0-D3(BJ) is off by a mean of 0.009 Å (0.5%), and passes the marks that were set beforehand."], "members": [{"member": "Cr(C2Me2)(CO)5", "PBE0-D3(BJ)": 1.886}, {"member": "Mo(C2Me2)(CO)5", "PBE0-D3(BJ)": 2.042}, {"member": "W(C2Me2)(CO)5", "PBE0-D3(BJ)": 2.039}]}]}